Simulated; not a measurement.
{"formula": "SrMn2As2", "space_group": "I4/mmm", "property": "lattice thermal conductivity", "of": {"temperature_K": 600}, "method": {"name": "the phonons' Boltzmann equation with three-phonon, four-phonon and isotope scattering but none by spins, and wave-like tunnelling between branches, on forces from r²SCAN", "program": "The DFT code, phono3py 4.13 and FourPhonon 1.3, with our own scripts for the force constants", "known_error": "In our test of r²SCAN near 300 K on 7 crystals with such strongly damped phonons, it was typically a factor of 1.4 from the measured value, and mostly too low. None of those was a metal or a magnet, or held hydrogen."}, "notes": ["The crystal is taken as perfectly ordered, and any mixing of its elements on one kind of site, as in a solid solution, would usually lower the conductivity, and greatly if their masses differ widely.", "The conductivity is a mean over directions, for the perfect lattice as it is at 0 K, whether or not that survives to this temperature.", "The force constants were fitted to the forces in 102 randomly displaced supercells, with Born charges found by perturbation theory with PBEsol+U, on the crystal as relaxed in that, with a U of 3.9 eV on Mn.", "The forces are those of the antiferromagnetic state that was calculated, at 0 K. Heat that the spins carry is left out, and so is their scattering of phonons. That scattering would lower the lattice's part, above all where the spins are disordered. In our test at 300 K, MnF₂, MnO and MnTe, and NiO and Fe₂O₃ with a U, came out at 0.7 to 1.4 times their measured conductivities, but Cr₂O₃ at 3.4 times.", "The strongest bonds set the cubic forces' share, which says little of a loosely held atom.", "The carriers' medians are weighted by the heat that each mode carries, and that of the free path needn't be the product of the other two. These medians follow whichever modes still carry the heat, so more scattering can raise them.", "The carriers' speed along a direction is only its part that way, and the figures that name no direction are of the mean.", "Branches are counted from the lowest at each wavevector.", "The phonons' mesh has 2,890 wavevectors, and a listed mode's share of the heat is that of all its equivalent wavevectors together. The modes nearest Γ also stand for the longer waves that the mesh misses, so their shares, and those of the lowest frequencies, depend on the mesh. The four-phonon rates are sampled at random, so the lifetime and share of a mode that is scattered mostly that way can be far off.", "Tunnelling between branches is in the conductivity, and is left out of the shares of the heat and of the medians.", "The heat capacity and the diffusivity too are the vibrations' alone.", "Wavevectors q are in the reciprocal axes of the conventional cell.", "The remaining notes are on the crystal's structure and ground state.", "r²SCAN can choose the wrong magnetic order, or give one to a crystal that really has none."], "caution": "Some of these results are doubtful; see the notes after them.", "structure": {"cell": {"a": 4.085, "c": 13.083}, "sites": [["Sr", "2a", 0, 0, 0], ["Mn", "4d", 0, 0.5, 0.25], ["As", "4e", 0, 0, 0.3651]], "relaxed_in": "r²SCAN", "starting_structure": "a calculated one from the Open Quantum Materials Database"}, "values": {"conductivity_W_per_m_K": 1.5, "conductivity_by_axis_W_per_m_K": {"a": 1.8, "b": 1.8, "c": 0.85}, "isotopically_pure_conductivity_W_per_m_K": 1.5, "conductivity_in_100_nm_grains_W_per_m_K": 1.3, "conductivity_by_axis_within_one_100_nm_grain_W_per_m_K": {"a": 1.6, "b": 1.6, "c": 0.7}, "frequency_below_which_heat_is_carried_in_100_nm_grains_cm-1": {"50%": 64, "90%": 191}, "percent_of_heat_by_the_lowest_three_branches_in_100_nm_grains": 60, "lattice_thermal_diffusivity_mm2_per_s": 0.79, "isochoric_heat_capacity_MJ_per_m3_K": 1.87, "heat_carriers": {"median_free_path_nm": 4.9, "median_speed_km_per_s": 2.0, "median_lifetime_ps": 2.4, "percent_of_heat_capacity_that_carries_half_the_heat": 2.6}, "heat_carriers_along_the_best_direction": {"median_speed_km_per_s": 1.4, "median_lifetime_ps": 2.1, "percent_of_heat_capacity_that_carries_half_the_heat": 2.4}, "heat_carriers_along_the_worst_direction": {"median_speed_km_per_s": 1.8, "median_lifetime_ps": 4.7, "percent_of_heat_capacity_that_carries_half_the_heat": 0.33}, "frequency_below_which_heat_is_carried_cm-1": {"50%": 56, "90%": 186}, "percent_of_heat_by_frequency_cm-1": {"0 to 25": 18, "25 to 50": 27, "50 to 75": 19, "75 to 100": 11, "100 to 125": 7, "125 to 150": 3, "150 to 175": 2, "175 to 200": 5, "200 to 225": 4, "over 225": 3}, "percent_of_heat_by_branch": {"1": 13, "2": 30, "3": 24, "4": 5, "5": 5, "6": 5, "7 to 15": 20}, "modes_that_carry_the_most_heat": [{"branch": 3, "at": "q = (1/17, 0, 0)", "equivalent_wavevectors": 4, "frequency_cm-1": 22, "speed_km_per_s": 4.5, "lifetime_ps": 35, "percent_of_heat": 5.2}, {"branch": 2, "at": "q = (1/17, 0, 1/5)", "equivalent_wavevectors": 8, "frequency_cm-1": 17, "speed_km_per_s": 2.5, "lifetime_ps": 38, "percent_of_heat": 3.0}, {"branch": 2, "at": "q = (1/17, 1/17, 0)", "equivalent_wavevectors": 4, "frequency_cm-1": 21, "speed_km_per_s": 3.0, "lifetime_ps": 46, "percent_of_heat": 2.5}, {"branch": 3, "at": "q = (0, 0, 1/5)", "equivalent_wavevectors": 2, "frequency_cm-1": 20, "speed_km_per_s": 3.9, "lifetime_ps": 30, "percent_of_heat": 1.8}, {"branch": 3, "at": "q = (2/17, 1/17, 1/5)", "equivalent_wavevectors": 16, "frequency_cm-1": 47, "speed_km_per_s": 3.9, "lifetime_ps": 4.5, "percent_of_heat": 1.3}, {"branch": 3, "at": "q = (1/17, 1/17, 0)", "equivalent_wavevectors": 4, "frequency_cm-1": 28, "speed_km_per_s": 4.1, "lifetime_ps": 12, "percent_of_heat": 1.3}, {"branch": 2, "at": "q = (1/17, 0, 0)", "equivalent_wavevectors": 4, "frequency_cm-1": 11, "speed_km_per_s": 2.4, "lifetime_ps": 28, "percent_of_heat": 1.1}, {"branch": 3, "at": "q = (2/17, 1/17, 0)", "equivalent_wavevectors": 8, "frequency_cm-1": 46, "speed_km_per_s": 4.0, "lifetime_ps": 6.7, "percent_of_heat": 1.1}], "heat_capacity_weighted_anharmonic_linewidth_percent_of_frequency": 4.1, "that_linewidth_without_four_phonon_scattering_percent": 2.7, "cubic_forces_at_classical_thermal_displacements_percent_of_harmonic": 29, "four_phonon_percent_of_heat_carrying_phonons_scattering": 27, "tunnelling_percent_of_conductivity": 9}, "ground_state": {"method": "r²SCAN", "program": "dft", "energy_above_hull_meV_per_atom": 0, "magnetic_order": "antiferromagnetic"}, "notes_on_the_results": {"notes": ["The conductivity would be 43% higher without four-phonon scattering, and 4% lower in the relaxation-time approximation.", "Our own correction for the longest sound waves, which phono3py's mesh samples poorly, gives 7% of the conductivity.", "The grains' walls are taken to scatter every phonon. The conductivity in grains includes 0.13 W/(m K) of tunnelling, which was calculated again with the walls' scattering added to the modes' widths. The values by axis within one grain include tunnelling.", "Tunnelling isn't calculated again for the mean values without four-phonon scattering and with one isotope of each element, but is held at 0.13 W/(m K).", "By the fitted force constants, the lowest optical mode at Γ is 73 cm⁻¹, moving the atoms mostly perpendicular to c, with 75% of its kinetic energy on Sr, 13% on Mn and 12% on As; and the lowest mode of the waves that double the cell, at the zone-boundary point q = (0, 0, 1), is 28 cm⁻¹, moving the atoms mostly perpendicular to c, with 56% of its kinetic energy on As and 44% on Mn. Under 40 cm⁻¹ the fit can be off by tens of cm⁻¹, and can hide a weak instability. A mode can be low because its atoms are heavy, so these shares needn't show which atom is held most loosely.", "At 600 K its phonons are strongly damped. Heat then also shifts their frequencies, which is left out, and can change the value by a third or more.", "A separate calculation of its harmonic spectrum, by frozen waves, found no imaginary mode at its own wavevectors.", "The remaining notes are on the crystal's structure and ground state.", "Without a U, the gap in r²SCAN of a compound with moments on an open d shell can be several times too narrow."]}, "run_times": {"this_property": ["Drawing of randomly displaced supercells: 1 s on 4 vCPUs (AMD EPYC).", "r²SCAN single point, 74 runs (spin-polarised): from 10 s (30 atoms, 8 k-points) to 43 s (30 atoms, 36 k-points) on 16 vCPUs (AMD EPYC), summing to 19 min.", "r²SCAN single point, 32 runs (spin-polarised): from 23 s (20 atoms, 12 k-points) to 35 s (25 atoms, 2×2×2 k-mesh) on 4 vCPUs (AMD EPYC), summing to 16 min.", "PBEsol+U single point, 3 runs (5 atoms, spin-polarised): from 7 s (100 k-points) to 13 s (512 k-points) on 4 vCPUs (AMD EPYC), summing to 32 s.", "PBEsol+U relaxation (5 atoms, 147 k-points, spin-polarised, 5 steps): 13 s on 4 vCPUs (AMD EPYC).", "PBEsol+U single point with band energies, 4 runs (5 atoms, 400 k-points, spin-polarised): from 11 s (bands at 11 k-points) to 22 s (bands at 112 k-points) on 4 vCPUs (AMD EPYC), summing to 59 s.", "PBEsol+U DFPT permittivity and Born charges with their ground state (5 atoms, 243 k-points, 576-point k-mesh for the density and further k-points of its own for the field's response, spin-polarised): 32 s on 16 vCPUs (AMD EPYC).", "phono3py and FourPhonon, phonon Boltzmann transport with three-phonon scattering and randomly sampled four-phonon processes, after a fit of force constants to given forces (5 atoms, 2,890 three-phonon q-points): 3.2 min on 16 vCPUs (AMD EPYC).", "Together these used 7.4 vCPU-hours."]}}